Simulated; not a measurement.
{"material": "amorphous SiO₂/largely crystalline HfO₂ with an oxide layer of 50% Pm and 50% Zr, at 3.6×10¹⁴ cations/cm²", "family": "thinner and thicker dipole layers between amorphous silica and largely crystalline hafnia", "design": {"dopant": "Pm", "codopant": "Zr", "share": 50, "cations": 4}, "added_cations_1e14_per_cm2": {"Pm": 1.81, "Zr": 1.81}, "method": "Learned potentials made this structure. NEP89 quenched the two films, and PET-MAD relaxed them, and then, with every mass set to 25 u, melted the middle of the stack at 5000 K, held it at 3200 K for 4.5 ps, cooled it to 1400 K in 9 ps and then to 100 K, and relaxed it. r²SCAN in our DFT code at 500 eV (PAW, Γ point, dipole correction) then relaxed it for up to 12 steps, towards 0.12 eV/Å. Atoms tagged 0 stayed where the potentials put them, and those tagged 2 moved as one body. The undoped stacks' and crystalline oxides' values were calculated beforehand in our DFT code, with the same PAW files. A threshold shift is the vacuum step of a blank, which is the same stack with a layer of HfO₂, less this stack's. The learned potential is poor for open 4f shells, so it melted La in place of Pm, and only the DFT relaxation tells the two apart. There Pm is trivalent, with its 4f electrons held in the core, so their levels are left out of the gap. The blank's layer has as many cations as this one. What HSE06 adds to the blank is taken from a blank with eight. No cell was tested for whether bonds still join the silica to the hafnia.", "check_against_measurements": "At this dose the method failed its check. With La, Al and Y, mean shifts from the blank were 0.165 V off, where predicting no shift gives 0.166, though the three came out in the measured order. From the stack with no layer, which wasn't the check's zero, they were 0.05 V off. The measured values were interpolated or scaled from other doses, and the other elements and quantities are unchecked at this one. No measured shift was compared for Pm. No measured shift was compared for Zr.", "limits": "There is no silicon channel, gate metal or fixed charge, and the layer was put at the interface by hand. The potentials have no explicit long-range electrostatics. PET-MAD's energies favour large dipoles more than r²SCAN's do, so it probably exaggerates differences between layers. The slab's free faces can set its gap. The melt's height is fixed by an assumed volume for each oxide, which the added thickness mostly repeats.", "note": "This is one small glass. Its step scatters from glass to glass by 0.6 to 1.2 V, depending on the layer, so only the mean of many is a prediction. A state's shares are as our DFT code divides it among the atoms, and another division would give other shares.", "caution": "Some of these results are doubtful; see the notes after them.", "zero_of_the_shifts": "The blank only adds HfO₂ to HfO₂, which should shift nothing, yet its vacuum step lies 0.21 ± 0.05 V from that of the stack with no layer, for an unknown cause. So the zero of these shifts is unsure by about that much, and those from the blank were mostly more negative than the measured ones.", "threshold_shift_of_all_cells_V": {"mean": -0.258, "standard_error": 0.069, "cells": 127, "mean_from_the_stack_with_no_layer": -0.045}, "r2SCAN": {"vacuum_step_hafnia_less_silica_eV": -1.295, "slab_gap_eV": 4.448, "highest_filled_state_shares": {"O": 0.95, "Si": 0.0, "Hf": 0.04, "Pm": 0.01, "Zr": 0.0}, "lowest_empty_state_shares": {"O": 0.39, "Si": 0.0, "Hf": 0.6, "Pm": 0.0, "Zr": 0.0}, "threshold_shift_V": -0.076, "largest_force_left_eV_per_angstrom": 0.117, "dopants": {"Pm": {"effective_coordination_number": 4.21, "oxygen_bond_angstrom": 2.317, "share_of_its_oxygens_on_Si": 0.14, "share_of_its_oxygens_on_Hf": 0.86}, "Zr": {"effective_coordination_number": 4.71, "oxygen_bond_angstrom": 2.042, "share_of_its_oxygens_on_Si": 0.44, "share_of_its_oxygens_on_Hf": 0.56}}, "Si_O_Si_bridges": 45, "oxygens_on_one_Si": 6, "O_O_bonds": 0}, "structure_from_the_learned_potentials": {"cell_angstrom": [10.5, 10.5, 28.0], "elements": "O O O O O O O O O Si O O Si Si O Si Si Si O O O O O O O Si O O O O O Si O O O O O O O O O O Si Si Si O Si O O O Si O O O Si Si O O Si Si Si O Si O Si Si O O Si O Si Si O Hf O O O O O O O Hf Hf O O O Hf Hf O Hf O O O Hf Hf O Hf O O O Hf O O O O O O Hf O O O O Hf O O Hf O Hf Hf O O O O Hf O Hf O O O O O Hf O Hf Hf O Hf Hf O Hf O Hf O O O O Pm O O Pm O Zr O O Zr", "tags": "10010001001010111010110111011000110111100011001000000010111011111011000022212112122111212112221111111212121121222111112212211211122222122122212211111111111", "positions_angstrom": [[2.489, 2.089, 10.424], [7.977, 2.748, 6.917], [0.426, 9.484, 7.5], [3.782, 9.185, 13.1], [2.584, 2.646, 5.79], [4.185, 0.449, 6.251], [9.515, 9.741, 5.313], [1.607, 5.949, 9.927], [2.039, 4.202, 7.816], [7.746, 1.691, 8.113], [9.928, 9.686, 12.159], [6.371, 1.012, 7.656], [2.188, 0.822, 9.471], [0.568, 9.525, 5.873], [5.431, 4.38, 13.153], [5.338, 5.087, 9.772], [1.607, 6.896, 11.268], [9.56, 9.828, 8.287], [5.52, 0.487, 10.207], [1.297, 8.131, 5.376], [8.51, 6.073, 10.228], [3.196, 10.089, 9.689], [8.597, 4.931, 5.676], [7.666, 8.194, 11.562], [7.519, 2.15, 9.653], [2.307, 2.028, 12.047], [0.085, 3.268, 6.288], [8.139, 6.112, 12.878], [6.044, 6.117, 10.866], [8.351, 9.051, 7.532], [9.152, 0.88, 8.117], [5.559, 10.349, 6.909], [3.832, 2.239, 12.633], [0.521, 6.503, 12.393], [2.138, 6.81, 7.552], [0.75, 0.274, 10.013], [9.254, 9.24, 9.757], [6.324, 2.202, 12.052], [1.451, 3.224, 12.654], [9.245, 4.48, 8.26], [2.243, 1.184, 7.942], [7.773, 6.522, 7.627], [7.53, 6.561, 11.447], [4.242, 7.925, 12.21], [9.147, 3.828, 6.751], [1.614, 5.299, 5.493], [5.048, 3.218, 12.145], [8.038, 7.598, 5.29], [1.598, 0.23, 5.54], [6.657, 4.666, 8.887], [1.607, 3.85, 6.298], [4.051, 5.562, 8.81], [10.165, 6.702, 6.656], [6.602, 9.758, 5.769], [6.767, 1.304, 10.791], [1.216, 6.734, 6.216], [1.724, 0.497, 12.39], [5.186, 7.036, 13.223], [4.74, 9.66, 9.689], [2.69, 1.112, 6.373], [4.822, 5.627, 14.007], [3.136, 6.816, 11.787], [8.633, 9.422, 11.22], [4.919, 8.509, 10.811], [0.862, 9.955, 11.442], [8.066, 5.465, 8.807], [4.793, 3.827, 10.652], [7.735, 0.233, 11.508], [8.619, 6.443, 6.254], [5.19, 9.317, 8.141], [2.451, 5.576, 8.564], [8.099, 9.102, 5.92], [5.54, 3.912, 20.892], [4.07, 7.412, 22.28], [2.775, 2.165, 22.655], [4.618, 3.592, 17.604], [5.217, 9.162, 22.705], [6.903, 5.58, 19.085], [9.611, 2.013, 18.799], [8.07, 3.914, 20.702], [7.055, 2.12, 18.984], [6.657, 5.662, 21.183], [1.406, 2.165, 21.18], [0.189, 8.59, 14.546], [9.998, 3.799, 17.129], [1.261, 2.32, 15.263], [1.407, 9.164, 21.178], [0.525, 1.965, 17.049], [10.468, 2.162, 22.706], [2.879, 0.228, 18.554], [6.521, 7.434, 17.292], [2.776, 9.167, 22.652], [2.774, 5.668, 22.654], [4.07, 0.412, 22.282], [8.502, 3.8, 18.573], [4.681, 0.771, 17.905], [2.89, 4.146, 18.44], [3.244, 5.311, 14.184], [1.91, 0.24, 16.846], [5.502, 5.672, 15.443], [5.666, 9.333, 17.397], [2.82, 7.414, 20.695], [1.588, 9.173, 19.131], [5.215, 5.661, 22.705], [4.732, 9.362, 15.655], [8.024, 5.665, 22.659], [9.187, 8.984, 18.037], [5.96, 2.128, 17.038], [0.29, 3.915, 20.893], [6.918, 9.22, 19.14], [0.291, 7.414, 20.892], [10.468, 9.164, 22.705], [9.321, 7.414, 22.285], [7.161, 3.884, 17.057], [7.089, 0.29, 17.028], [5.742, 5.423, 17.356], [9.662, 0.578, 16.638], [9.318, 9.174, 15.92], [4.069, 3.911, 22.283], [8.07, 0.414, 20.701], [9.37, 5.803, 18.54], [8.026, 2.166, 22.66], [8.072, 7.413, 20.701], [8.408, 0.403, 18.566], [1.506, 5.667, 19.008], [6.658, 2.164, 21.185], [3.977, 8.886, 18.361], [0.182, 5.307, 14.883], [4.022, 5.957, 18.332], [2.82, 0.414, 20.696], [5.542, 0.414, 20.893], [9.323, 0.412, 22.284], [0.291, 0.414, 20.889], [1.405, 5.665, 21.179], [2.583, 7.448, 18.564], [5.217, 2.163, 22.71], [6.658, 9.163, 21.182], [8.078, 7.379, 18.59], [5.544, 7.413, 20.892], [9.32, 3.913, 22.287], [8.026, 9.166, 22.658], [0.244, 5.744, 17.002], [2.818, 3.914, 20.699], [10.467, 5.664, 22.708], [5.726, 1.75, 15.158], [7.831, 9.224, 14.728], [2.456, 9.174, 15.138], [1.647, 7.355, 16.808], [1.433, 8.507, 11.044], [5.999, 10.405, 13.992], [1.956, 2.206, 18.744], [1.706, 4.063, 14.493], [1.968, 4.435, 16.723], [9.287, 7.047, 16.122], [9.743, 6.793, 13.933]]}, "structure_after_r2SCAN": {"cell_angstrom": [10.5, 10.5, 28.0], "elements": "O O O O O O O O O Si O O Si Si O Si Si Si O O O O O O O Si O O O O O Si O O O O O O O O O O Si Si Si O Si O O O Si O O O Si Si O O Si Si Si O Si O Si Si O O Si O Si Si O Hf O O O O O O O Hf Hf O O O Hf Hf O Hf O O O Hf Hf O Hf O O O Hf O O O O O O Hf O O O O Hf O O Hf O Hf Hf O O O O Hf O Hf O O O O O Hf O Hf Hf O Hf Hf O Hf O Hf O O O O Pm O O Pm O Zr O O Zr", "tags": "10010001001010111010110111011000110111100011001000000010111011111011000022212112122111212112221111111212121121222111112212211211122222122122212211111111111", "positions_angstrom": [[2.475, 2.07, 10.39], [7.977, 2.748, 6.917], [0.426, 9.484, 7.5], [3.793, 9.081, 13.09], [2.584, 2.646, 5.79], [4.185, 0.449, 6.251], [9.515, 9.741, 5.313], [1.59, 5.903, 9.905], [2.039, 4.202, 7.816], [7.746, 1.691, 8.113], [9.978, 9.583, 12.143], [6.371, 1.012, 7.656], [2.192, 0.79, 9.46], [0.568, 9.525, 5.873], [5.474, 4.309, 13.118], [5.333, 5.068, 9.766], [1.62, 6.83, 11.245], [9.56, 9.828, 8.287], [5.602, 0.375, 10.238], [1.297, 8.131, 5.376], [8.513, 6.088, 10.215], [3.228, 10.09, 9.697], [8.597, 4.931, 5.676], [7.646, 8.171, 11.568], [7.529, 2.117, 9.666], [2.288, 1.984, 12.004], [0.085, 3.268, 6.288], [8.143, 6.042, 12.848], [6.042, 6.085, 10.869], [8.351, 9.051, 7.532], [9.152, 0.88, 8.117], [5.559, 10.349, 6.909], [3.79, 2.251, 12.619], [0.524, 6.417, 12.341], [2.138, 6.81, 7.552], [0.762, 0.197, 9.979], [9.224, 9.225, 9.75], [6.3, 2.135, 12.039], [1.384, 3.152, 12.595], [9.245, 4.48, 8.26], [2.243, 1.184, 7.942], [7.773, 6.522, 7.627], [7.527, 6.534, 11.441], [4.238, 7.828, 12.18], [9.147, 3.828, 6.751], [1.614, 5.299, 5.493], [5.045, 3.162, 12.11], [8.038, 7.598, 5.29], [1.598, 0.23, 5.54], [6.657, 4.666, 8.887], [1.607, 3.85, 6.298], [4.051, 5.562, 8.81], [10.165, 6.702, 6.656], [6.602, 9.758, 5.769], [6.815, 1.246, 10.812], [1.216, 6.734, 6.216], [1.759, 0.441, 12.328], [5.198, 6.957, 13.199], [4.753, 9.612, 9.692], [2.69, 1.112, 6.373], [4.849, 5.538, 13.972], [3.144, 6.71, 11.77], [8.656, 9.375, 11.237], [4.89, 8.423, 10.778], [0.899, 9.883, 11.414], [8.066, 5.465, 8.807], [4.797, 3.79, 10.624], [7.797, 0.207, 11.563], [8.619, 6.443, 6.254], [5.19, 9.317, 8.141], [2.451, 5.576, 8.564], [8.099, 9.102, 5.92], [5.633, 3.639, 20.798], [4.164, 7.14, 22.186], [2.868, 1.893, 22.56], [4.675, 3.328, 17.475], [5.31, 8.889, 22.611], [7.001, 5.299, 18.99], [9.696, 1.79, 18.731], [8.163, 3.641, 20.608], [7.13, 1.864, 18.892], [6.75, 5.389, 21.089], [1.499, 1.892, 21.086], [0.321, 8.403, 14.516], [10.063, 3.561, 17.031], [1.339, 2.12, 15.18], [1.5, 8.891, 21.083], [0.614, 1.744, 16.951], [10.561, 1.889, 22.612], [2.95, -0.049, 18.446], [6.604, 7.17, 17.238], [2.869, 8.894, 22.558], [2.867, 5.395, 22.559], [4.163, 0.139, 22.188], [8.563, 3.558, 18.474], [4.761, 0.493, 17.832], [2.977, 3.886, 18.35], [3.269, 5.233, 14.15], [2.001, -0.058, 16.716], [5.539, 5.549, 15.403], [5.76, 9.076, 17.324], [2.914, 7.141, 20.601], [1.673, 8.894, 19.036], [5.308, 5.389, 22.611], [4.857, 9.054, 15.576], [8.118, 5.392, 22.565], [9.26, 8.756, 17.951], [6.019, 1.852, 16.93], [0.383, 3.642, 20.799], [7.003, 8.963, 19.053], [0.384, 7.142, 20.798], [10.562, 8.891, 22.611], [9.414, 7.141, 22.191], [7.222, 3.613, 16.948], [7.174, 0.043, 16.943], [5.818, 5.155, 17.282], [9.736, 0.379, 16.575], [9.414, 9.001, 15.839], [4.162, 3.638, 22.189], [8.164, 0.141, 20.606], [9.445, 5.56, 18.436], [8.12, 1.893, 22.566], [8.165, 7.14, 20.607], [8.491, 0.18, 18.487], [1.579, 5.407, 18.91], [6.751, 1.891, 21.091], [4.04, 8.612, 18.22], [0.241, 5.1, 14.806], [4.111, 5.672, 18.284], [2.913, 0.141, 20.602], [5.635, 0.141, 20.799], [9.416, 0.14, 22.19], [0.385, 0.141, 20.795], [1.499, 5.392, 21.085], [2.682, 7.174, 18.483], [5.31, 1.89, 22.616], [6.751, 8.89, 21.088], [8.162, 7.142, 18.5], [5.637, 7.14, 20.798], [9.413, 3.64, 22.192], [8.119, 8.893, 22.564], [0.319, 5.501, 16.923], [2.911, 3.641, 20.604], [10.561, 5.391, 22.613], [5.734, 1.43, 15.077], [7.948, 9.042, 14.617], [2.559, 8.823, 15.175], [1.778, 7.094, 16.704], [1.486, 8.441, 11.018], [6.018, 10.08, 13.96], [2.045, 1.928, 18.626], [1.781, 3.884, 14.434], [2.041, 4.192, 16.65], [9.389, 6.857, 16.048], [9.786, 6.621, 13.901]]}, "notes_on_the_results": {"known_limit": "Where our DFT code holds a lanthanide's 4f shell in the core, it uses pslibrary's PAW files with an added f projector. That projector was set by agreement with VASP, so a repeat in VASP isn't wholly independent. "}, "run_times": ["melt and quench of 2 cells with the learned potential PET-MAD, 64 runs (155 atoms): 2,363 to 4,359 s each on 4 vCPUs (AMD EPYC, Intel Xeon).", "r²SCAN relaxation in our DFT code, 127 runs (155 atoms): 109 to 729 s each on 16 vCPUs (AMD EPYC, Intel Xeon).", "HSE06 single point in our DFT code, 4 runs (155 atoms): 402 to 594 s each on 16 vCPUs (AMD EPYC)."]}